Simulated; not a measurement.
{"material": "NiAl(110) on C-ended WC(0001) (tungsten carbide structure)", "family": "metal films on conducting carbides and nitrides", "design": {"metal": "NiAl(110)", "substrate": "WC(0001):C"}, "interface": "NiAl(110) on C-ended WC(0001) (tungsten carbide structure)", "metal_structure": "caesium chloride", "model": "A clean film on a clean face, at 0 K. It is strained to a common cell with at least six of its atoms to a layer, and never to a smaller one or a multiple of that, even where the two lattices match, so it usually meets the face at many different sites. The work of adhesion is the work to part them, or twice the metal's surface energy if that is less. The contact angle follows from it by the Young–Dupré equation.", "method": "r²SCAN+rVV10 with PAW at 450 eV, in the DFT code. The learned potential PET-MAD searched for the face's reconstruction and the film's placing, and DFT relaxed the lowest that it found, with the ceramic's lower half held and the film's outer layers rigid. There is no dipole correction. Each material's crystal and surface energy, and an insulator's band edges, were calculated once beforehand, and aren't among this design's timed runs.", "check_against_measurements": {"summary": "The work of adhesion was compared with published wetting, mostly read at second hand (Samsonov 1980, Xiao 1996, Nicholas 1998, Frage 2002, and others). Nearly all is of liquid drops, whose works were divided by 0.78, the median ratio of the liquids' measured tensions to the calculated surface energies. Only six pairs on these crystals were scored, too few for a verdict. Changes between Ag, Cu, Co and Ni on TiN were 0.89 J/m² off, against 1.68 for predicting none. The one change of substrate was 2.7 J/m² off, against a single doubtful angle for Co on ZrN, so the least change is supported only for a change of metal. On TiN and TiC, Ag, Cu, Co and Sn came out 0.5 to 1.2 J/m² too high. Pairs that reacted in the laboratory or were disputed were left out, though some are allowed here, such as Co on TiC. The angle was not scored, and the height is unchecked. Those six are all on the rock salt structure. Two that were found later, Cu on Mo₂C and Ag on Ti₂SnC, were missed by 0.1 and 0.2 J/m². The second was calculated to wet fully, so its value is just twice silver's surface energy. The other structures are unchecked, as are films of Sb, Bi and compounds.", "properties": {"work of adhesion": {"bar": "missed, with an error in a change of 1.30 J/m² where at most 0.45 was allowed, on 4 independent changes where 8 were needed", "least_change_taken_as_resolved": "1.5 J/m²"}}}, "warnings": ["The film is perfectly ordered, and none of its elements is let gather at a face. Its contact angle is only formal."], "work_of_adhesion_J_per_m2": 4.0, "work_to_part_J_per_m2": 5.05, "work_to_part_before_sides_relax_J_per_m2": 6.48, "work_to_part_by_PET_MAD_J_per_m2": 5.0, "given_back_as_sides_relax_J_per_m2": {"film": 0.5, "ceramic": 0.93}, "contact_angle_degrees": 0, "metal_surface_energy_J_per_m2": 2.0, "ceramic_surface_energy_mean_of_both_faces_J_per_m2": 5.39, "first_layer_above_highest_ceramic_atom_angstrom": 1.39, "first_layer_to_nearest_ceramic_atom": {"Al–W": {"least_angstrom": 2.65, "mean_angstrom": 2.88, "film_atoms": 7, "film_atoms_near_the_least": 6, "near_means_within_angstrom": 0.35}, "Al–C": {"least_angstrom": 1.89, "mean_angstrom": 1.98, "film_atoms": 7, "film_atoms_near_the_least": 7, "near_means_within_angstrom": 0.35}, "Ni–W": {"least_angstrom": 2.66, "mean_angstrom": 2.91, "film_atoms": 7, "film_atoms_near_the_least": 6, "near_means_within_angstrom": 0.35}, "Ni–C": {"least_angstrom": 1.9, "mean_angstrom": 1.94, "film_atoms": 7, "film_atoms_near_the_least": 7, "near_means_within_angstrom": 0.35}}, "in_the_top_angstrom_of_a_cell_of_the_bare_face": "1 C", "area_angstrom2": 80.5, "film_principal_strains": [0.0305, -0.0336], "angle_as_laid_between_film_shortest_in_plane_bond_and_face_shortest_repeat_degrees": 17.5, "k_mesh": [5, 2, 1], "crystals": ["NiAl is indexed in Pm-3m, with a = 2.857 Å, as DFT relaxed it. It started from the Crystallography Open Database's entry 9008802, which PET-MAD relaxed first."], "structure_relaxed_by_PET_MAD": {"cell_angstrom": [[-0.0, 5.035, 0.0], [-15.987, -2.517, 0.0], [0.0, 0.0, 25.554]], "elements": ["W", "W", "W", "W", "W", "W", "W", "W", "W", "W", "W", "C", "C", "C", "C", "C", "C", "C", "C", "C", "C", "C", "W", "W", "W", "W", "W", "W", "W", "W", "W", "W", "W", "C", "C", "C", "C", "C", "C", "C", "C", "C", "C", "C", "W", "W", "W", "W", "W", "W", "W", "W", "W", "W", "W", "C", "C", "C", "C", "C", "C", "C", "C", "C", "C", "C", "Al", "Al", "Al", "Al", "Al", "Al", "Al", "Ni", "Ni", "Ni", "Ni", "Ni", "Ni", "Ni", "Al", "Al", "Al", "Al", "Al", "Al", "Al", "Ni", "Ni", "Ni", "Ni", "Ni", "Ni", "Ni", "Al", "Al", "Al", "Al", "Al", "Al", "Al", "Ni", "Ni", "Ni", "Ni", "Ni", "Ni", "Ni", "Al", "Al", "Al", "Al", "Al", "Al", "Al", "Ni", "Ni", "Ni", "Ni", "Ni", "Ni", "Ni"], "positions_angstrom": [[-14.534, -0.0, 5.5], [-11.627, -0.0, 5.5], [-13.08, 2.517, 5.5], [-8.72, -0.0, 5.5], [-10.174, 2.517, 5.5], [-5.814, -0.0, 5.5], [-7.267, 2.517, 5.5], [-2.907, -0.0, 5.5], [-4.36, 2.517, 5.5], [-0.0, 5.034, 5.5], [-1.454, 2.517, 5.5], [-14.534, 1.678, 6.859], [-11.627, 1.678, 6.859], [-13.08, -0.839, 6.859], [-8.72, 1.678, 6.859], [-10.174, -0.839, 6.859], [-5.814, 1.678, 6.859], [-7.267, -0.839, 6.859], [-2.907, 1.678, 6.859], [-4.36, 4.195, 6.859], [-0.0, 1.678, 6.859], [-1.454, 4.195, 6.859], [-14.533, 0.0, 8.296], [-11.627, 0.0, 8.296], [-13.08, 2.517, 8.296], [-8.72, 0.0, 8.296], [-10.173, 2.517, 8.296], [-5.813, 0.0, 8.296], [-7.267, 2.517, 8.296], [-2.907, 0.0, 8.296], [-4.36, 2.517, 8.296], [0.0, 0.0, 8.296], [-1.453, 2.517, 8.296], [-14.532, 1.678, 9.693], [-11.616, 1.68, 9.721], [-13.068, -0.84, 9.699], [-8.724, 1.688, 9.703], [-10.172, -0.841, 9.721], [-5.807, 1.681, 9.685], [-7.274, -0.839, 9.68], [-2.903, 1.684, 9.712], [-4.356, 4.193, 9.687], [-0.004, 1.677, 9.694], [-1.464, 4.194, 9.702], [-14.534, -0.028, 11.154], [-11.626, 0.011, 11.22], [-13.094, 2.509, 11.169], [-8.706, 0.016, 11.157], [-10.151, 2.535, 11.212], [-5.825, -0.006, 11.114], [-7.244, 2.52, 11.14], [-2.908, 0.021, 11.175], [-4.361, 2.514, 11.174], [-0.008, 5.015, 11.15], [-1.473, 2.527, 11.201], [-14.603, 1.645, 12.458], [-11.668, 1.696, 12.492], [-13.098, -0.86, 12.466], [-8.642, 1.696, 12.45], [-10.078, -0.757, 12.545], [-5.786, 1.606, 12.466], [-7.261, -0.847, 12.463], [-2.927, 1.722, 12.527], [-4.414, 4.234, 12.365], [-0.006, 1.603, 12.391], [-1.457, 4.215, 12.516], [-11.388, 3.35, 13.708], [-8.657, 5.124, 13.825], [-13.33, 6.71, 13.959], [-18.086, 3.027, 13.954], [-15.504, 5.19, 13.923], [-20.159, 1.387, 14.234], [-22.806, 5.1, 13.839], [-11.101, 5.772, 14.071], [-9.185, 2.554, 14.073], [-13.381, 4.23, 14.353], [-17.922, 5.451, 13.936], [-15.784, 2.608, 13.797], [-20.316, 4.156, 13.922], [-22.103, 2.559, 13.716], [-12.217, 5.106, 16.117], [-10.008, 6.795, 16.069], [-14.602, 3.218, 16.043], [-19.117, 4.738, 16.04], [-16.819, 1.475, 15.972], [-21.385, 3.014, 16.016], [-23.722, 1.19, 16.047], [-9.994, 4.284, 15.908], [-23.657, 3.723, 15.87], [-12.269, 2.575, 16.02], [-16.835, 3.991, 15.9], [-14.523, 5.764, 16.06], [-19.067, 2.253, 16.083], [-21.47, 5.496, 15.992], [-11.121, 3.468, 18.034], [-8.837, 5.266, 18.034], [-13.405, 6.705, 18.034], [-17.972, 3.109, 18.034], [-15.688, 4.907, 18.034], [-20.256, 1.311, 18.034], [-22.54, 4.547, 18.034], [-11.121, 5.986, 18.034], [-8.837, 2.749, 18.034], [-13.405, 4.188, 18.034], [-17.972, 5.626, 18.034], [-15.689, 2.39, 18.034], [-20.256, 3.828, 18.034], [-22.54, 2.03, 18.034], [-12.263, 5.087, 20.054], [-9.979, 6.885, 20.054], [-14.547, 3.289, 20.054], [-19.114, 4.727, 20.054], [-16.83, 1.49, 20.054], [-21.398, 2.929, 20.054], [-23.682, 1.131, 20.054], [-9.979, 4.367, 20.054], [-23.682, 3.648, 20.054], [-12.263, 2.569, 20.054], [-16.83, 4.008, 20.054], [-14.547, 5.806, 20.054], [-19.114, 2.21, 20.054], [-21.398, 5.446, 20.054]]}, "structure_relaxed_by_DFT": {"cell_angstrom": [[-0.0, 5.035, 0.0], [-15.987, -2.517, 0.0], [0.0, 0.0, 25.554]], "elements": ["W", "W", "W", "W", "W", "W", "W", "W", "W", "W", "W", "C", "C", "C", "C", "C", "C", "C", "C", "C", "C", "C", "W", "W", "W", "W", "W", "W", "W", "W", "W", "W", "W", "C", "C", "C", "C", "C", "C", "C", "C", "C", "C", "C", "W", "W", "W", "W", "W", "W", "W", "W", "W", "W", "W", "C", "C", "C", "C", "C", "C", "C", "C", "C", "C", "C", "Al", "Al", "Al", "Al", "Al", "Al", "Al", "Ni", "Ni", "Ni", "Ni", "Ni", "Ni", "Ni", "Al", "Al", "Al", "Al", "Al", "Al", "Al", "Ni", "Ni", "Ni", "Ni", "Ni", "Ni", "Ni", "Al", "Al", "Al", "Al", "Al", "Al", "Al", "Ni", "Ni", "Ni", "Ni", "Ni", "Ni", "Ni", "Al", "Al", "Al", "Al", "Al", "Al", "Al", "Ni", "Ni", "Ni", "Ni", "Ni", "Ni", "Ni"], "positions_angstrom": [[-14.534, -0.0, 5.5], [-11.627, -0.0, 5.5], [-13.08, 2.517, 5.5], [-8.72, -0.0, 5.5], [-10.174, 2.517, 5.5], [-5.814, -0.0, 5.5], [-7.267, 2.517, 5.5], [-2.907, -0.0, 5.5], [-4.36, 2.517, 5.5], [-0.0, 5.034, 5.5], [-1.454, 2.517, 5.5], [-14.534, 1.678, 6.859], [-11.627, 1.678, 6.859], [-13.08, -0.839, 6.859], [-8.72, 1.678, 6.859], [-10.174, -0.839, 6.859], [-5.814, 1.678, 6.859], [-7.267, -0.839, 6.859], [-2.907, 1.678, 6.859], [-4.36, 4.195, 6.859], [-0.0, 1.678, 6.859], [-1.454, 4.195, 6.859], [-14.533, 0.0, 8.296], [-11.627, 0.0, 8.296], [-13.08, 2.517, 8.296], [-8.72, 0.0, 8.296], [-10.173, 2.517, 8.296], [-5.813, 0.0, 8.296], [-7.267, 2.517, 8.296], [-2.907, 0.0, 8.296], [-4.36, 2.517, 8.296], [0.0, 0.0, 8.296], [-1.453, 2.517, 8.296], [-14.532, 1.678, 9.675], [-11.62, 1.681, 9.69], [-13.074, -0.835, 9.689], [-8.726, 1.687, 9.677], [-10.172, -0.839, 9.684], [-5.811, 1.682, 9.666], [-7.277, -0.844, 9.655], [-2.906, 1.686, 9.684], [-4.358, 4.195, 9.665], [-0.002, 1.681, 9.677], [-1.461, 4.194, 9.678], [-14.529, -0.016, 11.156], [-11.609, 0.024, 11.167], [-13.096, 2.508, 11.149], [-8.716, 0.004, 11.124], [-10.154, 2.53, 11.17], [-5.835, -0.002, 11.089], [-7.255, 2.512, 11.124], [-2.918, 0.017, 11.152], [-4.366, 2.514, 11.158], [-0.01, 5.022, 11.121], [-1.47, 2.527, 11.168], [-14.611, 1.682, 12.438], [-11.663, 1.687, 12.45], [-13.068, -0.864, 12.408], [-8.666, 1.694, 12.405], [-10.088, -0.767, 12.504], [-5.793, 1.587, 12.421], [-7.261, -0.839, 12.401], [-2.929, 1.704, 12.458], [-4.429, 4.239, 12.329], [0.006, 1.586, 12.371], [-1.482, 4.183, 12.439], [-11.418, 3.358, 13.634], [-8.669, 5.154, 13.772], [-13.317, 6.685, 13.902], [-18.046, 3.012, 13.863], [-15.534, 5.279, 13.841], [-20.149, 1.329, 14.155], [-22.798, 5.09, 13.778], [-11.083, 5.75, 14.005], [-9.19, 2.603, 14.002], [-13.444, 4.24, 14.266], [-17.916, 5.444, 13.885], [-15.724, 2.701, 13.807], [-20.304, 4.064, 13.861], [-22.164, 2.519, 13.728], [-12.226, 5.084, 16.024], [-9.993, 6.781, 15.993], [-14.594, 3.222, 15.982], [-19.11, 4.724, 15.972], [-16.814, 1.491, 15.9], [-21.376, 3.006, 15.962], [-23.707, 1.23, 15.956], [-10.005, 4.264, 15.842], [-23.634, 3.764, 15.772], [-12.248, 2.557, 15.917], [-16.839, 4.005, 15.842], [-14.519, 5.762, 16.003], [-19.08, 2.242, 16.008], [-21.456, 5.495, 15.939], [-11.115, 3.467, 17.952], [-8.831, 5.265, 17.952], [-13.399, 6.704, 17.952], [-17.967, 3.107, 17.952], [-15.683, 4.905, 17.952], [-20.25, 1.309, 17.952], [-22.534, 4.546, 17.952], [-11.115, 5.984, 17.952], [-8.831, 2.748, 17.952], [-13.399, 4.186, 17.952], [-17.967, 5.625, 17.952], [-15.683, 2.388, 17.952], [-20.25, 3.827, 17.952], [-22.534, 2.029, 17.952], [-12.257, 5.085, 19.972], [-9.973, 6.883, 19.972], [-14.541, 3.287, 19.972], [-19.108, 4.726, 19.972], [-16.825, 1.489, 19.972], [-21.392, 2.928, 19.972], [-23.676, 1.13, 19.972], [-9.973, 4.366, 19.972], [-23.676, 3.647, 19.972], [-12.257, 2.568, 19.972], [-16.825, 4.006, 19.972], [-14.541, 5.804, 19.972], [-19.108, 2.208, 19.972], [-21.392, 5.445, 19.972]]}, "work_of_adhesion_is_capped": "The calculated work to part is larger than the metal's own work of cohesion, so the work of adhesion is the latter. The work to part is the interface's, and a margin of under about 0.1 J/m² doesn't settle which would break first.", "notes_on_the_results": {"warnings": ["The ceramic's top, from which the height is taken, is at its highest C, and 0.23 Å above the bare face's. Of the atoms in its outer 1 Å, 9 of 11 C have risen by 0.13 to 0.23 Å. The rest have kept their heights within 0.1 Å."]}, "run_times": ["search of a film's placings with PET-MAD (122 atoms): 129 s on 16 vCPUs (AMD EPYC).", "r²SCAN+rVV10 relaxation of a slab, 5 runs (56 to 122 atoms): 65 to 491 s each on 16 vCPUs (AMD EPYC, Intel Xeon)."]}